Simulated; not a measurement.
{"formula": "C9H6O4Zn", "space_group": "P2_1/c", "property": "electric field gradients and quadrupole couplings", "method": {"name": "r²SCAN+rVV10", "program": "dft", "known_error": "In our tests on 74 crystals, 83 quadrupole couplings of various elements lay typically 10% from the measured ones, and within 25% four times in five, though small ones can be far off."}, "notes": ["The gradients are for atoms at rest. Vzz is the tensor's principal value of largest size. A coupling is the size of eQVzz/h, for the isotope's tabulated quadrupole moment Q (Stone, IAEA, INDC(NDS)-0833, 2021). A site's number counts its element's sites in the structure's order.", "Our tests had no ²H. Where water or a CH₃, NH₃ or NH₄ group turns, a measured coupling is an average, and can be far smaller.", "The remaining notes are on the crystal's structure and ground state.", "The gap in r²SCAN+rVV10 is typically 20 to 30% too narrow, by our tests."], "caution": "Some of these results are doubtful; see the notes after them.", "structure": {"cell": {"a": 4.505, "b": 11.424, "c": 15.211, "beta": 93.11}, "sites": [["Zn", "4e", 0.1822, 0.1259, 0.0002], ["H", "4e", -0.1201, 0.5585, 0.0892], ["H", "4e", 0.066, 0.1329, 0.3099], ["H", "4e", 0.0906, 0.7098, 0.764], ["H", "4e", 0.1536, 0.6693, 0.1017], ["H", "4e", 0.2592, 0.0872, 0.5422], ["H", "4e", 0.3399, 0.576, 0.2958], ["C", "4e", 0.048, 0.5967, 0.1348], ["C", "4e", 0.2229, 0.5573, 0.6348], ["C", "4e", 0.2714, 0.6514, 0.7832], ["C", "4e", 0.3147, 0.7526, 0.4314], ["C", "4e", 0.2757, 0.5077, 0.1645], ["C", "4e", 0.3658, 0.5675, 0.7246], ["C", "4e", 0.4113, 0.659, 0.867], ["C", "4e", 0.3638, 0.0799, 0.6078], ["C", "4e", 0.4094, 0.5112, 0.2491], ["O", "4e", 0.0167, 0.1129, 0.8821], ["O", "4e", 0.0663, 0.7036, 0.4147], ["O", "4e", 0.3485, 0.0067, 0.0799], ["O", "4e", 0.4774, 0.7328, 0.5006]], "relaxed_in": "r²SCAN+rVV10", "starting_structure": "a measured one from the Crystallography Open Database"}, "values": {"sites": {"Zn": {"Vzz_1e21_V_per_m2": -4.11, "asymmetry": 0.28, "Vzz_axis": "towards a neighbouring O", "isotope": "67Zn", "quadrupole_coupling_size_MHz": 12.1, "highest_NQR_line_MHz": 3.58}, "H1": {"Vzz_1e21_V_per_m2": 2.84, "asymmetry": 0.03, "isotope": "2H", "quadrupole_coupling_size_MHz": 0.197, "highest_NQR_line_MHz": 0.149}, "H2": {"Vzz_1e21_V_per_m2": 2.83, "asymmetry": 0.03, "isotope": "2H", "quadrupole_coupling_size_MHz": 0.196, "highest_NQR_line_MHz": 0.148}, "H3": {"Vzz_1e21_V_per_m2": 2.9, "asymmetry": 0.03, "isotope": "2H", "quadrupole_coupling_size_MHz": 0.2, "highest_NQR_line_MHz": 0.152}, "H4": {"Vzz_1e21_V_per_m2": 2.73, "asymmetry": 0.02, "isotope": "2H", "quadrupole_coupling_size_MHz": 0.188, "highest_NQR_line_MHz": 0.142}, "H5": {"Vzz_1e21_V_per_m2": 2.89, "asymmetry": 0.04, "isotope": "2H", "quadrupole_coupling_size_MHz": 0.199, "highest_NQR_line_MHz": 0.152}, "H6": {"Vzz_1e21_V_per_m2": 2.84, "asymmetry": 0.05, "isotope": "2H", "quadrupole_coupling_size_MHz": 0.196, "highest_NQR_line_MHz": 0.149}, "C1": {"Vzz_1e21_V_per_m2": 0.84, "asymmetry": 0.07}, "C2": {"Vzz_1e21_V_per_m2": 3.83, "asymmetry": 0.58}, "C3": {"Vzz_1e21_V_per_m2": 3.54, "asymmetry": 0.07}, "C4": {"Vzz_1e21_V_per_m2": 3.99, "asymmetry": 0.46}, "C5": {"Vzz_1e21_V_per_m2": 3.06, "asymmetry": 0.19}, "C6": {"Vzz_1e21_V_per_m2": 2.1, "asymmetry": 0.72}, "C7": {"Vzz_1e21_V_per_m2": 2.16, "asymmetry": 0.63}, "C8": {"Vzz_1e21_V_per_m2": 3.34, "asymmetry": 0.1}, "C9": {"Vzz_1e21_V_per_m2": 3.45, "asymmetry": 0.08}, "O1": {"Vzz_1e21_V_per_m2": 10.7, "asymmetry": 0.93, "isotope": "17O", "quadrupole_coupling_size_MHz": 6.61, "highest_NQR_line_MHz": 1.77}, "O2": {"Vzz_1e21_V_per_m2": -11.9, "asymmetry": 0.74, "isotope": "17O", "quadrupole_coupling_size_MHz": 7.38, "highest_NQR_line_MHz": 2.04}, "O3": {"Vzz_1e21_V_per_m2": -12.5, "asymmetry": 0.83, "isotope": "17O", "quadrupole_coupling_size_MHz": 7.71, "highest_NQR_line_MHz": 2.1}, "O4": {"Vzz_1e21_V_per_m2": -14.9, "asymmetry": 0.56, "isotope": "17O", "quadrupole_coupling_size_MHz": 9.21, "highest_NQR_line_MHz": 2.62}}}, "ground_state": {"method": "r²SCAN+rVV10", "program": "dft", "energy_above_hull_meV_per_atom": 159, "magnetic_order": "none"}, "notes_on_the_results": {"notes": ["Where the asymmetry is near 1, Vzz's sign and axis say little.", "The remaining notes are on the crystal's structure and ground state.", "Its volume ends 7% smaller than in the measured structure from which it began."]}, "run_times": {"this_property": ["r²SCAN+rVV10 single point with electric field gradients (80 atoms, 60 k-points): 37 s on 16 vCPUs (AMD EPYC)."]}}